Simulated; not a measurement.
{"formula": "C7H11NNiO8", "space_group": "P-1", "property": "magnetic ground state among collinear orders", "method": {"name": "r²SCAN+U+rVV10 (U = 2.4 eV on Ni)", "program": "dft", "known_error": "On oxides and halides with a U in our tests, it told rightly whether a magnet has a net moment or is an antiferromagnet in 158 of 184, missed measured ordered moments by 0.3 μB on average, and gave an order to 10 of 11 that really have none. Its competing phases and elements may have used any of our builds. Put on one zero, their energies agreed within 0.13 meV per atom in nine of ten, but about one magnetic run in fifty ended in another state."}, "notes": ["The moments are spins alone, and a site's is that within a sphere whose radius is about 0.4 of its atom's shortest bond.", "A label such as Ni1 counts that element's sites, in the structure's order.", "In our tests on oxides of divalent Mn or Ni, the gap in r²SCAN with a U was mostly too narrow, by up to 1.8 eV."], "caution": "Some of these results are doubtful; see the notes after them.", "values": {"magnetic_order": "ferromagnetic", "kind_of_order_is_decided_in_this_method": false, "net_moment_μB_per_formula_unit": 2.0, "magnetisation_T": 0.094, "site_moments_μB": {"N": 0.03, "Ni1": 1.7, "Ni2": 1.74, "O7": 0.03}, "list_of_orders": [{"order": "spins opposed in all of the Ni1–Ni1 pairs at 5.20 Å, none of the Ni1–Ni2 pairs at 6.66 Å and all of the Ni1–Ni1 pairs at 7.95 Å", "energy_meV_per_magnetic_atom": -0.2}, {"order": "spins opposed in all of the Ni1–Ni1 pairs at 5.20 Å, all of the Ni1–Ni2 pairs at 6.66 Å and none of the Ni1–Ni1 pairs at 7.95 Å", "energy_meV_per_magnetic_atom": -0.2}, {"order": "spins opposed in all of the Ni1–Ni1 pairs at 5.20 Å, half of the Ni1–Ni2 pairs at 6.66 Å and all of the Ni1–Ni1 pairs at 7.95 Å", "energy_meV_per_magnetic_atom": -0.2}, {"order": "parallel spins", "energy_meV_per_magnetic_atom": 0}]}, "structure": {"cell": {"a": 5.2, "b": 7.951, "c": 12.726, "alpha": 100.19, "beta": 94.93, "gamma": 104.5}, "sites": [["N", "2i", 0.0109, 0.2454, 0.0863], ["H", "2i", 0.1054, 0.1433, 0.4376], ["H", "2i", 0.1847, 0.1348, 0.8365], ["H", "2i", 0.1829, 0.0392, 0.6447], ["H", "2i", 0.2549, 0.4094, 0.8796], ["H", "2i", 0.3229, 0.6004, 0.6242], ["H", "2i", 0.2993, 0.7001, 1.0011], ["H", "2i", 0.3285, 0.2941, 0.5107], ["H", "2i", 0.3145, 0.8854, 0.6636], ["H", "2i", 0.207, 0.5602, 0.5039], ["H", "2i", 0.393, 0.4993, 0.3136], ["H", "2i", 0.4102, 0.0597, 0.8887], ["Ni", "1a", 0, 0, 0], ["Ni", "1f", 0.5, 0, 0.5], ["C", "2i", 0.0736, 0.5671, 0.2271], ["C", "2i", 0.1053, 0.7403, 0.3051], ["C", "2i", 0.1218, 0.4893, 0.8627], ["C", "2i", 0.1468, 0.6509, 0.9311], ["C", "2i", 0.2016, 0.2994, 0.1725], ["C", "2i", 0.2389, 0.4588, 0.2445], ["C", "2i", 0.3753, 0.177, 0.1848], ["O", "2i", 0.0481, 0.1677, 0.7179], ["O", "2i", 0.2391, 0.5031, 0.563], ["O", "2i", 0.2714, 0.1211, 0.9053], ["O", "2i", 0.2395, 0.9368, 0.6066], ["O", "2i", 0.2989, 0.1797, 0.4615], ["O", "2i", 0.2812, 0.7774, 0.3857], ["O", "2i", 0.3174, 0.0311, 0.1161], ["O", "2i", 0.4315, 0.7738, 0.7418]], "relaxed_in": "r²SCAN+U+rVV10 (U = 2.4 eV on Ni)", "starting_structure": "a measured one from the Crystallography Open Database"}, "ground_state": {"method": "r²SCAN+U+rVV10", "program": "dft", "energy_above_hull_meV_per_atom": 109}, "notes_on_the_results": {"notes": ["By their coarse meshes of k-points, the list's energies can be several meV off.", "The lowest orders that were compared lie within 1 meV per magnetic atom of each other, so in this method the crystal would order only below about 10 K, if at all, unless other pairs of spins couple more strongly.", "Its volume ends 7% smaller than in the measured structure from which it began. The calculation leaves out thermal and zero-point expansion.", "The magnetic order is undecided, since the lowest states are too close to rank with confidence. One of them has opposed spins and no net moment, and the values are for another.", "No state is clearly lower than this one, of those found from 18 collinear starts. The list's distances and energies, per Ni, are from rougher runs with fewer k-points, on the structure relaxed from parallel spins. With the full k-points, and relaxed only where that promised a gain, the best other state lies 0.2 meV per Ni lower. That is so slight that parallel spins are shown by convention. The list leaves out further states, from −0.2 up."]}}